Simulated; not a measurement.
{"formula": "Sr2SnS3F2", "space_group": "Pnma", "property": "the band gap in the modified Becke–Johnson potential, a semilocal stand-in for a hybrid", "method": {"name": "the mBJ potential, starting from the crystal as relaxed in r²SCAN", "program": "VASP 6.6.1", "run_in": "mBJ", "in_general": "Tran and Blaha's potential (2009) is made for gaps. It is self-consistent on the ground state's structure and magnetic order, without spin–orbit coupling. In our tests against measured gaps, it erred by 0.2 eV without bias for 29 common s–p semiconductors, where r²SCAN was 0.55 too low. mBJ averaged 0.7 too low for wide-gap insulators, 0.4 for empty d shells and 1.3 for copper(I). Open d shells can be far off. VASP gives the potential and its levels, and our own scripts find the band edges.", "caveats": ["The authors of mBJ fitted its two parameters to the measured band gaps of 23 solids, and this crystal may have been among them."]}, "structure": {"cell": {"a": 5.967, "b": 18.898, "c": 5.975}, "sites": [["Sr", "8d", 0.2469, 0.073, -0.0024], ["Sn", "4c", 0.343, 0.25, 0.5727], ["S", "4c", 0.2511, 0.25, -0.0238], ["S", "8d", 0.2571, 0.6326, -0.0137], ["F", "8d", 0.0008, 0.4997, 0.2525]], "relaxed_in": "r²SCAN", "starting_structure": "a measured one from the Crystallography Open Database"}, "values": {"band_gap_in_mBJ_in_eV": 3.13, "excess_of_the_least_direct_gap_over_the_band_gap_in_mBJ_in_eV": 0}, "notes_on_the_results": {"notes": ["Band gap in mBJ, by VASP, on the structure that r²SCAN gave: 3.13 eV, direct, at Γ.", "The potential's strength c, which follows from the cell's mean of |∇ρ|/ρ, is 1.32. Becke and Johnson's own potential has c = 1.", "Band gap in r²SCAN itself, by our DFT code in the ground state: 2.53 eV, direct, at Γ."]}, "run_times": {"this_calculation": ["VASP, mBJ ground state and band-edge search (32 atoms, 16 k-points): 34 min on 16 vCPUs (AMD EPYC)."]}}